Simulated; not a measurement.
{"formula": "AuZnSn2", "space_group": "R3m", "property": "Mössbauer parameters", "of": {"nucleus": "197Au"}, "method": {"name": "r²SCAN", "program": "dft", "known_error": "Those of linear gold(I) were 11 to 38% too small, and those of square-planar gold(III) up to 1.9 mm/s off, most of all where the measured one is near zero."}, "notes": ["Spin–orbit coupling is left out, which can move the gradients at and beside Au and Sn. In our tests it moved some heavy elements' by next to nothing, and Bi's in Bi₂Se₃ by over half.", "The line was fitted to shifts from −1.47 to +2.45 mm/s, so one outside that range may be further off.", "The remaining notes are on the crystal's structure and ground state.", "r²SCAN puts grey tin, the reference for Sn, about 0.1 eV per atom too far below white tin, the metal (against the real difference in Mehl et al., arXiv:2010.07168). So a metal's formation energy can be about 0.1 eV too high for each Sn atom, as our fit to measured intermetallics also finds, with a wide scatter. That changes its energy above the hull only where elemental Sn is a competing phase."], "structure": {"cell": {"a": 4.23, "c": 17.775}, "sites": [["Au", "3a", 0, 0, 0], ["Zn", "3a", 0, 0, 0.2849], ["Sn", "3a", 0, 0, 0.5408], ["Sn", "3a", 0, 0, 0.7474]], "relaxed_in": "r²SCAN", "starting_structure": "a calculated one from the Alexandria database"}, "values": {"sites": {"Au": {"isomer_shift_mm_per_s": null, "quadrupole_splitting_mm_per_s": 1.0, "Vzz_1e21_V_per_m2": 9.39, "asymmetry": 0.01, "Vzz_axis": "along c"}}}, "ground_state": {"method": "r²SCAN", "program": "dft", "energy_above_hull_meV_per_atom": 144, "magnetic_order": "none"}, "notes_on_the_results": {"notes": ["The parameters are for atoms at rest. Velocities are for the γ ray of 77.3 keV. The splitting has the sign of eQVzz, for the ground level's tabulated quadrupole moment Q of +547 mb (Stone, IAEA, INDC(NDS)-0833, 2021).", "At Au the isomer shift comes out as +4.11 mm/s.", "By Löwdin's projections in the DFT code, Au's d orbitals hold 9.67 electrons, and dxy + dx²−y² − (dxz + dyz)/2 − dz² is −0.03, with z along the axis of Vzz. These counts move charge from anions to cations, so they compare only between sites with like neighbours, and to about 0.03 electron. A positive imbalance makes Vzz more positive, but uneven p orbitals, which aren't counted, often outweigh it.", "The isomer shift is against a source in Pt, from the density at the nucleus by a straight line that is fitted to the measured shifts of 12 sites. It misses those by nearly a fifth of their range, so the shift isn't given as a value.", "The remaining notes are on the crystal's structure and ground state.", "The crystal's relaxation began in space group Cm with 4 atoms in the primitive cell, and ended within 0.03 Å of the higher symmetry of space group R3m."]}, "run_times": {"this_property": ["r²SCAN single point with electric field gradients (4 atoms, 11,664 k-points): 92 s on 16 vCPUs (Intel Xeon).", "r²SCAN single point with electric field gradients on a coarser k-mesh as a check (4 atoms, 4,332 k-points): 4.2 min on 4 vCPUs (Intel Xeon).", "r²SCAN single point (4 atoms, 2,304 k-points): 42 s on 16 vCPUs (Intel Xeon).", "Together these used 53 vCPU-minutes."]}}